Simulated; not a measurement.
{"formula": "Cr2MoSiO6", "space_group": "P1", "property": "orbital make-up of the electronic states", "method": {"name": "r²SCAN+U (U = 1 eV on Cr and 2.7 eV on Mo), with Löwdin's projections of the states", "program": "our DFT code", "known_error": "In our tests on eleven compounds of Cr to Ni, VASP's U, which acts on other orbitals than our DFT code's, gave the d states 1 to 9 points more of the valence edge, in one made the lowest empty state another band's, and moved the d states' centre up by up to 0.4 eV and the anion's p down by up to 0.6 in the five where those were compared, while another choice of orbitals often changes a share by 10 to 60% of itself."}, "notes": ["Our DFT code projects the states on free atoms' orbitals, made orthogonal by Löwdin's method, and our own script averages over energy, so counts and shares are approximate.", "A shell's centre is the mean energy of the middle 80% of its filled states, over all its element's atoms, and its marks are the means around their 10% and 90% points. Its count includes its share of the bonds, so a formally empty shell has one too.", "What a shell has below the lowest energy that is counted, as in the 2s bands of N, O and F, is left out, so its count can be short.", "Energies are from the valence-band top, and states are counted down to −12 eV. A shell may have gaps between its marks, so its centre is a mean and needn't be a level. Weight in a distant band can pull a mark far out, and the centre too.", "The U lowers the filled states of the shell that it acts on and raises the empty ones, so these figures depend on its size.", "The shares of the highest filled and the lowest empty state are means over any states that are degenerate with them. Those within 0.3 eV can differ, since a flatter band nearby can outweigh that state.", "The rest of the states lies in shells that aren't named, such as most elements' outer s, or in no orbital, as between the atoms. Most metals' empty p shells aren't projected on, so their neighbours' counts and shares take in part of that weight.", "The remaining notes are on the crystal's structure and ground state.", "In r²SCAN+U, our DFT code puts Mo₂O₃, of which our lists have no measured sample, 0.2 eV per Mo below a mixture of Mo and MoO₂, with the metal at its fitted energy. VASP, whose U acts on other orbitals, puts it 0.1 eV above. So the energy of a reaction in which trivalent Mo changes its valence is unsure by a few tenths of an eV per Mo, which can bear on the energy above the hull.", "The gap in r²SCAN+U may be too narrow, but a U on Mo or W can also open a gap in a crystal that is really a metal.", "r²SCAN+U can choose the wrong magnetic order, or give one to a crystal that really has none."], "caution": "The crystal's structure or ground state is in some doubt; see the notes after the results.", "values": {"filled_shells": {"Cr 3d": {"electrons_per_atom": 4.3, "centre_eV": -3.57, "lower_mark_eV": -7.5, "upper_mark_eV": -1.3}, "Mo 4d": {"electrons_per_atom": 4.1, "centre_eV": -4.81, "lower_mark_eV": -8.5, "upper_mark_eV": -2.4}, "Si 3p": {"electrons_per_atom": 0.8, "centre_eV": -8.31, "lower_mark_eV": -9.0, "upper_mark_eV": -5.2}, "O 2p": {"electrons_per_atom": 5.1, "centre_eV": -6.21, "lower_mark_eV": -8.9, "upper_mark_eV": -3.7}}, "shares_within_0.3_eV_of_the_valence_band_top_percent": {"Cr 3d": 69, "O 2p": 24, "Mo 4d": 1, "the rest": 6}, "shares_within_0.3_eV_of_the_conduction_band_bottom_percent": {"Cr 3d": 68, "O 2p": 15, "Mo 4d": 8, "Si 3p": 1, "the rest": 8}, "shares_of_the_highest_filled_state_percent": {"Cr 3d": 65, "O 2p": 30, "the rest": 4}, "shares_of_the_lowest_empty_state_percent": {"Cr 3d": 76, "O 2p": 11, "Mo 4d": 3, "the rest": 10}, "other_spins_edge_below_the_valence_band_top_eV": 2.02, "other_spins_edge_above_the_conduction_band_bottom_eV": 0.71, "top_and_bottom_have_opposite_spins": false}, "structure": {"cell": {"a": 4.957, "b": 4.966, "c": 5.391, "alpha": 64.11, "beta": 89.34, "gamma": 60.05}, "sites": [["Cr", "1a", 0, 0, 0], ["Cr", "1a", 0.492, 0.0294, 0.4666], ["Mo", "1a", 0.304, 0.4153, 0.8899], ["Si", "1a", 0.8036, 0.4056, 0.405], ["O", "1a", 0.0672, 0.2371, 0.2099], ["O", "1a", 0.1672, 0.2411, 0.6547], ["O", "1a", 0.4711, 0.4822, 0.2122], ["O", "1a", 0.5798, 0.5532, 0.6322], ["O", "1a", 0.7133, 0.853, 0.2055], ["O", "1a", 0.8853, 0.9466, 0.6627]], "relaxed_in": "r²SCAN+U (U = 1 eV on Cr and 2.7 eV on Mo)", "starting_structure": "a calculated one from the Alexandria database"}, "ground_state": {"method": "r²SCAN+U", "program": "our DFT code", "energy_above_hull_meV_per_atom": 175, "magnetic_order": "ferrimagnetic"}, "notes_on_the_results": {"notes": ["The remaining notes are on the crystal's structure and ground state.", "The lowest calculated mixture of competing phases rests on the fitted energy of Mo, with which that metal's compounds are usually off by 0.1 eV for each of its atoms, and seldom by over 0.3. Alloys and other metal-rich compounds of Mo are left out in r²SCAN+U, and one of them might lower the mixture.", "The electrons with a U may settle in several states, and this is the lowest that a search found in this cell."]}, "run_times": {"this_property": ["Our DFT code, r²SCAN+U single point with density of states (10 atoms, 336 k-points, 2,520-point k-mesh for the density of states, spin-polarised): 2.3 min on 16 vCPUs (AMD EPYC)."]}}